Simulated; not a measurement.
{"title": "Y dissolved in Mo₂C", "series": ["Guests in Mo₂C, on the Mo site", "Y in conducting carbides, on a metal's site"], "method": "Plane-wave PAW DFT in our DFT code, in a neutral periodic cell of the ideal crystal, of fixed size, at 0 K, with no zero-point energy or spin–orbit coupling. The learned potential PET-OMat-S 1.0 proposed starting structures, and gives none of the values. r²SCAN relaxed them with quicker settings: a 2×2×2 k-mesh, a smearing of 0.2 eV, coarser grids, larger cores for a host's late metals, and plane waves that fade out around 390 eV. r²SCAN's energies are single points at those structures, on a 6×6×5 mesh (interpolated from a coarser one) with that cutoff at 450 eV and a search for lower electronic and magnetic states, and are extrapolated from a smearing of 0.1 eV to none. PBEsol, RPBE and optB86b-vdW gave single points on the coarse mesh, with spin only where r²SCAN has moments and with those structures stretched to each one's own lattice, and take r²SCAN's correction for the mesh.", "definitions": "A solution energy is that of putting one guest atom in the crystal, and is positive where that costs energy. The guest comes from hexagonal close-packed Y. A removed host atom goes to a reservoir at either of two limits. Each is where the host meets that pure element (body-centred cubic Mo; diamond) or, if that comes first, where the other element's vacancies cost nothing. Each method has its own limits, which are named as in r²SCAN. These are outer bounds, which ignore antisites, the host's other compounds and any that the guest would form. A relaxation volume is by how much the defect would swell the crystal at a fixed shape (which the bulk modulus also assumes), from the cell's pressure. The strain energy is roughly what that swelling would take off the solution energy, and hasn't been taken off. A route's highest saddle includes the making of any vacancy, and so is its activation energy in equilibrium, along its easiest direction. Routes and sites that aren't listed aren't compared, and may be lower.", "known_errors": "These solution energies haven't been checked against measurements. In compounds, activation energies were on average 51% off the measured ones, and 9 of 10 were too high. That misses our mark for the values. In tests, a final mesh 1.6 times as dense moved 9 solution energies by 0.03 eV on average (0.9% of their size, and 0.06 eV at most). Cells of twice the size moved 15 solution energies by 0.05 eV on average (1.4% of their size, and 0.19 eV at most). VASP in our DFT code's place moved 9 solution energies by 0.01 eV on average (0.3% of their size, and 0.03 eV at most).", "host": {"name": "Mo₂C", "structure": "anti-α-PbO₂ type", "space_group": "Pbcn (60)", "r²SCAN lattice constants, Å": [4.725, 6.052, 5.209], "r²SCAN bulk modulus, GPa": 308, "supercell": "144 sites, at least 12.05 Å from their images", "formation energy, eV per atom": {"r²SCAN": -0.17, "PBEsol": -0.2, "RPBE": -0.18, "optB86b-vdW": -0.19}, "r²SCAN mean Bader charges, e": {"Mo": 0.8, "C": -1.61}, "r²SCAN chemical potentials, in eV from the pure elements'": {"Mo-rich": {"Mo": 0.0, "C": -0.51}, "C-rich": {"Mo": -0.25, "C": 0.0}}}, "sites": {"on the Mo site": {"solution energy, eV": {"against pure Mo": {"r²SCAN": 0.53, "PBEsol": 0.71, "RPBE": 0.7, "optB86b-vdW": 0.55}, "Mo-rich": {"r²SCAN": 0.53, "PBEsol": 0.71, "RPBE": 0.7, "optB86b-vdW": 0.55}, "C-rich": {"r²SCAN": 0.28, "PBEsol": 0.41, "RPBE": 0.43, "optB86b-vdW": 0.27}}, "agreement": "r²SCAN, PBEsol, RPBE and optB86b-vdW put its value against pure Mo from 0.53 to 0.71 eV, a spread of 34% of r²SCAN's value.", "in r²SCAN": {"guest's nearest atoms' distances, Å": {"C": [2.28, 2.28, 2.29], "Mo": [2.93, 2.94]}, "guest's Bader charge, e": 1.55, "guest's Bader volume, Å³": 12.4, "guest's moment, μB": 0.0, "relaxation volume, Å³": 8.9, "those distances in the perfect crystal, Å": {"C": [2.1, 2.1, 2.13]}, "guest's distance from the site, Å": 0.09, "largest move of a host atom, Å": 0.19, "strain energy of the fixed cell, eV": 0.04, "atoms around the guest (x y z from it, Å)": "C -1.38 -0.01 1.82; C 1.19 -1.68 -0.99; C -1.38 1.57 -0.94; Mo 2.35 1.55 0.85; Mo 2.30 -0.06 -1.83; Mo 2.37 -1.64 0.77; Mo -0.11 1.48 2.65; Mo -2.51 1.49 0.84; Mo -2.50 -1.55 0.86; Mo -0.15 1.52 -2.67; Mo -0.18 3.08 -0.01; Mo -0.19 -1.60 2.65; Mo -0.07 -3.10 -0.04; Mo -0.10 -1.60 -2.66; Mo -2.55 0.06 -1.82"}}}, "compared": {"Mo-rich": {"each route's highest saddle over the guest on its lowest site, eV": {"by Mo vacancies": {"r²SCAN": 4.85, "PBEsol": 5.45, "RPBE": 4.83, "optB86b-vdW": 5.14}}}, "C-rich": {"each route's highest saddle over the guest on its lowest site, eV": {"by Mo vacancies": {"r²SCAN": 4.6, "PBEsol": 5.14, "RPBE": 4.55, "optB86b-vdW": 4.86}}}}, "run_times": ["r²SCAN relaxation of the perfect supercell, in our DFT code (144 atoms): 133 s on 16 vCPUs (AMD EPYC).", "r²SCAN single points at the full cutoff, on the fine mesh with a search for lower electronic states, and on the coarse mesh, in our DFT code (144 atoms): 696 s on 32 vCPUs (AMD EPYC).", "single points in PBEsol, RPBE, optB86b-vdW, in our DFT code (144 atoms): 395 s on 8 vCPUs (AMD EPYC).", "relaxations of a reference crystal or molecule in each functional, in our DFT code, 8 runs (1 to 12 atoms): 5 to 66 s each on 8 vCPUs (AMD EPYC, Intel Xeon).", "a search for single sites' forms with the learned potential PET-OMat-S 1.0, which only proposes structures (144 atoms): 71 s on 4 vCPUs (AMD EPYC).", "r²SCAN relaxations of one site, in our DFT code (144 atoms): 172 s on 8 vCPUs (AMD EPYC 9755).", "r²SCAN single points at the full cutoff, on the fine mesh with a search for lower electronic states, and on the coarse mesh, in our DFT code (144 atoms): 42 s on one H100.", "single points in PBEsol, RPBE, optB86b-vdW, in our DFT code (144 atoms): 11 s on one H100."]}